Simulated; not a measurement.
{"formula": "SrMoO4", "space_group": "I4_1/a", "property": "the phonon spectrum, its stability, and the vibrational entropy and zero-point energy", "method": {"name": "harmonic phonons, starting from the crystal as relaxed in r²SCAN", "program": "dft", "settings": {"functional": "r2SCAN"}, "run_in": "r²SCAN", "as_run": ["Harmonic phonons with r²SCAN, by frozen waves at 4 distinct wavevectors, interpolated by phonopy from a superlattice that is at least 10 Å across. The LO–TO splitting is from Born charges and ε∞ found by perturbation theory with r²SCAN."], "by_quantity": ["standard entropy: r²SCAN, harmonic, at 298 K", "heat capacity: r²SCAN, harmonic, at constant volume, at 298 K", "highest phonon at Γ without LO–TO splitting: r²SCAN, harmonic"], "in_general": "Force constants come from frozen waves, after relaxing the crystal again if the functional is another, and the LO–TO splitting from Born charges. Anharmonicity is left out, so a structure that heat keeps stable can have imaginary modes. Soft modes depend strongly on the cell, and therefore on the functional. Nine in ten simple crystals' entropies lie within 6% of measured ones (76 tests; CRC Handbook; Robie and Hemingway, 1995). The DFT code gives the forces and Born charges. Our own scripts find the force constants and frequencies at the calculated wavevectors. phonopy interpolates between them, and the scripts sum over its modes."}, "notes": ["Harmonic phonons with r²SCAN, by frozen waves at 4 distinct wavevectors, interpolated by phonopy from a superlattice that is at least 10 Å across. The LO–TO splitting is from Born charges and ε∞ found by perturbation theory with r²SCAN.", "Dispersion: every mode's frequency in cm⁻¹ along three lines from Γ, in the reciprocal axes of the conventional cell, up to the wave that doubles the primitive cell. A point with * is interpolated. At ζ = 0 the modes have the field of a long wave along that line."], "values": {"has_no_imaginary_phonon_by_r²SCAN": true, "lowest_optical_phonon_at_Γ_(negative_if_imaginary)_by_r²SCAN_in_cm⁻¹": 96, "highest_phonon_at_Γ_without_the_LO_shift_by_r²SCAN_in_cm⁻¹": 902, "lowest_phonon_among_the_waves_that_double_the_cell_(negative_if_imaginary)_by_r²SCAN_in_cm⁻¹": 64, "most_imaginary_phonon_(negative_or_0_if_there_is_none)_by_r²SCAN_in_cm⁻¹": 0, "top_of_the_phonon_spectrum_by_r²SCAN_in_cm⁻¹": 917, "mean_phonon_frequency_by_r²SCAN_in_cm⁻¹": 359, "ratio_of_the_lowest_phonon_gap's_upper_edge_to_its_lower_(1_if_there_is_no_gap)_by_r²SCAN": 1.09, "zero-point_energy_by_r²SCAN_in_meV_per_atom": 66.9, "vibrational_entropy_at_298_K_by_r²SCAN_in_J/(K·mol_of_atoms)": 22.5, "harmonic_heat_capacity_at_298_K_by_r²SCAN_in_J/(K·mol_of_atoms)": 19.0}, "structure": {"origin_choice": 2, "cell": {"a": 5.411, "c": 11.987}, "sites": [["Sr", "4a", 0, 0.25, 0.125], ["Mo", "4b", 0, 0.25, 0.625], ["O", "16f", 0.138, 0.0137, 0.7065]], "relaxed_in": "r²SCAN", "starting_structure": "a measured one from the Crystallography Open Database"}, "notes_on_the_results": {"notes": ["Stability: no mode is imaginary at the wavevectors that were calculated, and the interpolation finds none between them, though it can miss a weak instability to a uniform strain.", "At Γ the optical modes are at 96, 115 (×2), 130 (×2), 141 (×2), 153, 164, 165 (×2), 189, 237, 238 (×2), 265, 319 (×2), 326, 330, 371, 383 (×2), 400, 402, 794, 801 (×2), 811 (×2), 849, 902 and 902 cm⁻¹. That is without the field of a longitudinal wave, with which the highest is 917 cm⁻¹. No mode elsewhere is higher.", "On the zone's boundary, where a wave doubles the cell, the lowest mode at each point is 64 cm⁻¹ at q = (0, 0, 1), 72 cm⁻¹ at q = (1/2, 0, 1/2) and 80 cm⁻¹ at q = (1/2, 1/2, 0). The softest has 39% of its kinetic energy on Mo, 33% on Sr and 28% on O, and moves the atoms mostly perpendicular to c. Here q is in the reciprocal axes of the conventional cell.", "Branches, with each element's share of their kinetic energy: 18 from 0 to 244 cm⁻¹ (44% O, 33% Sr, 23% Mo); 10 from 265 to 412 cm⁻¹ (93% O); 8 from 788 to 917 cm⁻¹ (84% O, 16% Mo). The widest gap between them spans 376 cm⁻¹. The lowest gap runs from 244 to 265 cm⁻¹, and the frequency of its upper edge is 1.09 times that of its lower edge.", "The mean frequency is 359 cm⁻¹. By element it is 135 for Sr, 289 for Mo and 433 for O. At 298 K the root-mean-square displacement along one axis, averaged over all directions, is 0.086 Å for Sr, 0.080 Å for Mo and 0.104 Å for O.", "The zero-point energy is 66.9 meV per atom, and the vibrational free energy, with it, is 33 meV per atom at 298 K, −62 at 600 K and −243 at 1000 K. At 298 K the entropy is 22.5 and the heat capacity at constant volume 19.0 J/(K·mol of atoms), which is 76% of 3R. These leave out anharmonicity and thermal expansion.", "Along (ζ, 0, 0), ζ = 0: 0 (×3), 96, 115 (×2), 130, 141 (×2), 147, 153, 164, 165, 189, 205, 237, 238 (×2), 265, 319, 326, 330, 341, 371, 383 (×2), 400, 402, 794, 801 (×2), 811, 849, 902, 902, 917; ζ = 1/2*: 78, 83, 91, 96, 113, 122, 126, 131, 140, 144, 156, 159, 184, 195, 197, 198, 215, 229, 302, 311, 325, 346, 352, 359, 377, 384, 389, 397, 792, 801, 810, 820, 835, 901, 905, 908; ζ = 1: 64 (×2), 85 (×2), 104 (×2), 122 (×2), 151 (×2), 152 (×2), 177 (×2), 199 (×2), 209 (×2), 329 (×2), 330 (×2), 356 (×2), 386 (×2), 395 (×2), 788 (×2), 824 (×2), 876 (×2), 904 (×2).", "Along (ζ, ζ, 0), ζ = 0: as above; ζ = 1/4*: 50, 59, 96, 101, 109, 118, 125, 128, 136, 155, 161, 167, 172, 192, 199, 207, 226, 243, 278, 310, 319, 343, 360, 362, 367, 382, 387, 407, 799, 805, 816, 817, 832, 900, 903, 905; ζ = 1/2: 80 (×2), 97 (×2), 113 (×2), 116 (×2), 146 (×2), 162 (×2), 180 (×2), 201 (×2), 227 (×2), 300 (×2), 331 (×2), 366 (×2), 371 (×2), 396 (×2), 804 (×2), 824 (×2), 856 (×2), 905 (×2).", "Along (0, 0, ζ), ζ = 0: 0 (×3), 96, 115 (×2), 130 (×2), 141 (×2), 164, 165 (×2), 176, 189, 237, 238 (×2), 300, 319 (×2), 326, 330, 371, 383 (×2), 400, 412, 801 (×2), 811 (×2), 849, 902, 902, 902; ζ = 1/2*: 38 (×2), 61, 102 (×2), 105, 129 (×2), 142 (×2), 158, 163, 173 (×2), 190, 224, 224 (×2), 310, 324 (×2), 337, 338, 362, 384 (×2), 397, 406, 793 (×2), 819 (×2), 858, 892, 903, 905; ζ = 1: 64 (×2), 85 (×2), 104 (×2), 122 (×2), 151 (×2), 152 (×2), 177 (×2), 199 (×2), 209 (×2), 329 (×2), 330 (×2), 356 (×2), 386 (×2), 395 (×2), 788 (×2), 824 (×2), 876 (×2), 904 (×2)."]}, "run_times": {"this_calculation": ["r²SCAN single point, 11 runs (12 atoms, 72 k-points): 10 to 65 s each on 4 vCPUs (Intel Xeon), summing to 8.9 min.", "r²SCAN single point, 32 runs (24 atoms, 36 k-points): 9 to 36 s each on 16 vCPUs, summing to 8.3 min.", "r²SCAN DFPT permittivity and Born charges with their ground state (12 atoms, 75 k-points): 31 s on 16 vCPUs (AMD EPYC).", "phonopy, phonon spectrum and thermal properties from given force constants (12 atoms): 6 s on 4 vCPUs (AMD EPYC).", "phonopy, phonon dispersion from given force constants (12 atoms): 2 s on 4 vCPUs (AMD EPYC).", "Together these used 3.0 vCPU-hours."]}}